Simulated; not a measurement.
{"formula": "Sc3NiIn", "space_group": "P6_3/mmc", "property": "optical response and colour of a metal", "method": {"name": "r²SCAN", "program": "dft", "known_error": "In our tests on 21 metals, its reflectance near 633 nm missed the measured one by 4 percentage points in the median, but by 19 to 28 in copper, TiN and AuAl₂, and in an earlier test by 38 in VN."}, "notes": ["The spectrum is that of independent particles, without local fields or spin–orbit coupling. The free electrons' damping isn't calculated, but taken as 0.1 eV. The transitions between bands are smeared by 0.1 eV, and their lifetimes, which would smooth peaks and dips, are left out.", "A reflectance is a flat surface's at normal incidence, and the colour is that of its mirror reflection in daylight. They and ε are means over polarisations. The film is free-standing and has that mean ε, and the sunlight is AM1.5G. The sphere is far smaller than the wavelength, and a value for a range is a mean over photon energy. The dip is the lowest clear local minimum from 390 to 750 nm, and its place is only rough.", "The lowest plasmon is taken as the first energy at which ε₁ rises through zero with an ε₂ under 2, or under 5 if that zero is sharp. The strongest peak of energy loss can lie far higher. Over 8 eV ε₁ often grazes zero, so the plasmon can be many eV wide, and another zero could have counted. Its energy hasn't been tested against measurement."], "structure": {"cell": {"a": 7.032, "c": 4.959}, "sites": [["Sc", "6h", 0.8192, 0.6384, 0.25], ["Ni", "2a", 0, 0, 0], ["In", "2c", "1/3", "2/3", 0.25]], "relaxed_in": "r²SCAN", "starting_structure": "a calculated one from the Alexandria database"}, "values": {"unscreened_plasma_energy_of_free_electrons_eV": 2.39, "least_unscreened_plasma_energy_over_polarisations_eV": 1.99, "polarisation_of_plasmon_and_onset": "along c", "lowest_plasmon_eV": 12.04, "interband_onset_eV": null, "reflectance_percent": {"450 nm": 50, "550 nm": 54, "633 nm": 54, "650 nm": 54}, "permittivity_at_633_nm": {"ε1": 0.23, "ε2": 21}, "dip_in_reflectance": {"wavelength_nm": 500, "reflectance_percent": 48}, "interband_ε2": {"0.5 eV": 47, "0.75 eV": 39, "1 eV": 32, "1.25 eV": 23, "1.5 eV": 23, "2 eV": 20, "3 eV": 14, "5 eV": 8.1}, "colour_CIELAB": {"L*": 78, "a*": 1, "b*": 4, "C*": 4}, "sunlight_absorbed_by_an_opaque_piece_percent": 45, "daylight_through_a_10_nm_film_percent": 25, "width_of_hyperbolic_range_eV": 0.0, "absorption_of_a_small_sphere_in_water_um2_per_um3": {"400 to 700 nm": 16, "700 to 1350 nm": 5.5}, "mean_interband_ε2_from_800_to_2500_nm": 32}, "ground_state": {"method": "r²SCAN", "program": "dft", "energy_above_hull_meV_per_atom": 89, "magnetic_order": "none"}, "notes_on_the_results": {"notes": ["The free electrons' plasma energy is 2.39 eV (2.0 across c and 3.0 along c). The plasmon is given for light polarised along c, where the crystal conducts best. That polarisation's ε₁ first rises through zero at 0.54 eV, but with an ε₂ of 37 that is too damped to count as a plasmon. The lowest zero that is sharp, or has little loss, is the plasmon at 12.04 eV.", "Up to 8 eV, the mean ε₂ of the transitions between bands has a local peak of 8.9 at 5.1 eV. For light polarised along c, the ε₂ of the transitions between bands is already over 1 at 0.3 eV, the lowest energy that is looked at, so no onset is given. A clear window, in which it stays under 1 just above the plasmon, is looked for only where the plasmon lies under 5 eV.", "At 633 nm, by axis, ε is 1.7 + 18i across c and −2.8 + 28i along c. Depending on the polarisation, it reflects 51% across c and 60% along c, a contrast of 10 points by the unrounded values.", "The absorption of a small sphere of it in water has no strong, clear peak between 0.5 and 5 eV, but rises to 56 μm² per μm³ by 5 eV. The sphere's plasmon needs ε₁ near −3.5 and a small ε₂.", "From 1.90 eV to 3.03 eV, ε₁ is negative for one polarisation and positive for another, and that is the widest of several such stretches. But to count as hyperbolic it has to be larger in size than ε₂ in both, and no such range is 0.05 eV wide. Within that stretch it comes nearest at 2.48 eV, where ε is 2.0 + 15i across c and −2.2 + 13i along c."]}, "run_times": {"this_property": ["r²SCAN single point with independent-particle optics (10 atoms, 324 k-points, 167 bands, k·p interpolation between the k-points): 3.0 min on 4 vCPUs (Intel Xeon)."]}}